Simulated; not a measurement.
{"formula": "Sr6YRh(BO3)6", "space_group": "R-3", "property": "surface energy and band edges", "of": {"face": "(1 0 -1 1)", "termination": "half a plane of YO2, with B at 0.36 Å beneath it as cut"}, "method": {"name": "r²SCAN on a slab, with HSE06 for the band edges that are marked so", "program": "dft", "known_error": "In our tests on ten faces, ionisation energies were on average 0.4 eV off in HSE06 and 0.8 in r²SCAN, and up to 1.1 and 1.7 too low (MgO), and seven faces' affinities 0.3 and 0.4 eV off on average, and up to 0.9 and 1.2; the surface energy is untested."}, "notes": ["The band edges are the crystal's own, and leave out the face's states in the gap.", "The cut leaves half of one plane on each side, and a face that ends in a whole plane can have very different values.", "The cut breaks 10.5 Sr–O (2.55 to 2.80 Å), 5.3 Y–O (2.27 Å) and 3.5 B–O (1.36 Å) bonds per nm², for the two new faces together.", "The slab is bare and stoichiometric. A learned potential (PET-OMat) chose its cut and starting positions, from which r²SCAN relaxed it, with its middle held. A reconstruction may have been missed.", "The remaining notes are on the crystal's structure and ground state.", "In our tests on compounds of Rh, Ir, Pd, Pt or Au with oxygen or a halogen, the gap in r²SCAN was typically 30 to 50% narrower than HSE06's, which may itself be too wide."], "caution": "Some of these results are doubtful; see the notes after them.", "values": {"surface_energy_J_per_m2": 1.67, "ionisation_energy_eV": 4.98, "electron_affinity_eV": 2.18, "ionisation_energy_hse06_eV": 6.03, "electron_affinity_hse06_eV": 1.63, "gap_at_face_eV": 1.74, "filled_surface_states_above_valence_top_eV": 0.64, "empty_surface_states_below_conduction_bottom_eV": 0.42, "tensile_surface_stress_averaged_over_directions_N_per_m": -0.7, "outer_atoms_move_out_from_slab_middle_A": {"Y": -0.27, "O": 0.33}}, "structure": {"cell": {"a": 12.231, "c": 9.116}, "sites": [["Sr", "18f", 0.0427, 0.4708, 0.3034], ["Y", "3a", 0, 0, 0], ["Rh", "3b", 0, 0, 0.5], ["B", "18f", 0.0562, 0.1928, 0.2408], ["O", "18f", 0.0071, 0.2631, 0.1873], ["O", "18f", 0.0322, 0.8726, 0.1534], ["O", "18f", 0.0419, 0.1631, 0.3895]], "relaxed_in": "r²SCAN", "starting_structure": "a calculated one from the Materials Cloud three-dimensional crystals database, as copied in the data set Massive Atomic Diversity", "slab": {"atoms": 192, "thickness_A": 20.7, "surface_cell": {"a": 7.69, "b": 15.25, "gamma": 103.7}}}, "ground_state": {"method": "r²SCAN", "program": "dft", "energy_above_hull_meV_per_atom": 0, "magnetic_order": "none"}, "notes_on_the_results": {"notes": ["Relaxing moves O atoms by up to 1.3 Å, so the values are of a face that has rearranged, and may no longer end as it was cut.", "Another cut of this face, which the learned potential puts about as low or lower, wasn't calculated to the end or failed a check."]}, "run_times": {"this_property": ["The learned potential PET-OMat, first guess at the structure, which DFT may not use (32 atoms): 12 s on 4 vCPUs (AMD EPYC).", "The learned potential PET-OMat, screening and relaxations of candidate slabs, 5 runs: from 10 s (at most 128 atoms) to 21 min (at most 128 atoms, 12 faces) on 16 vCPUs (AMD EPYC), summing to 45 min.", "r²SCAN relaxation in a fixed cell, 8 runs (cell with vacuum): from 1.7 min (160 atoms, 3 k-points, 9 steps) to 4.7 min (192 atoms, 6 k-points, 10 steps) on 16 vCPUs (AMD EPYC), summing to 23 min.", "r²SCAN single point, 19 runs: from 19 s (64 atoms, 24 k-points) to 10 min (192 atoms, 32 k-points, cell with vacuum) on 16 vCPUs, summing to 38 min.", "r²SCAN single point, 2 runs (32 atoms): 20 s (30 k-points) and 23 s (36 k-points) on 4 vCPUs (AMD EPYC).", "r²SCAN single point with band energies, 4 runs (cell with vacuum): from 4.3 min (192 atoms, 6 k-points, bands at 17 k-points) to 4.6 min (192 atoms, 8 k-points, bands at 14 k-points) on 16 vCPUs (AMD EPYC), summing to 18 min.", "r²SCAN single point with band energies (32 atoms, 3×3×3 k-mesh, bands at 1 k-point): 11 s on 4 vCPUs (AMD EPYC).", "HSE06 single point with band energies (32 atoms, 3×3×3 k-mesh, bands at 2 k-points): 26 s on 16 vCPUs (AMD EPYC).", "HSE06 single point, 3 runs (cell with vacuum): from 2.5 min (128 atoms, 2 k-points) to 6.0 min (160 atoms, 2 k-points) on 16 vCPUs (AMD EPYC), summing to 14 min.", "Together these used 37 vCPU-hours.", "These runs were for 6 cuts of its faces together."]}}